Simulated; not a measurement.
{"formula": "PbTe", "space_group": "Fm-3m", "property": "the gap in a hybrid that is tuned to an exact condition in this crystal", "method": {"name": "an optimally tuned hybrid, starting from the crystal as relaxed in r²SCAN+rVV10", "program": "Our DFT code; Quantum ESPRESSO 7.5 and the patched development version 8.0dev_s227 for the tuning; Wannier90 4.0.3", "run_in": "an optimally tuned hybrid", "in_general": "It is a PBE-based variant of Wing et al.'s hybrid (arXiv:2012.03278). Exact exchange has a share 1/ε∞ at long range. At short range it is tuned until removing an electron from a valence Wannier function costs its level's depth. Elements beyond Ni bring spin–orbit coupling. On 16 simple solids' measured cells, ours missed measured gaps by 0.13 eV on average, 0.4 at worst, allowing for omitted zero-point motion. Quantum ESPRESSO gives the energies, Wannier90 the function, pydefect the images' term and our DFT code the bands. Our own scripts find the share and the function's level and spread, and take spin–orbit coupling and off-mesh edges from a simpler hybrid."}, "notes": ["The crystal as relaxed in r²SCAN+rVV10 was calculated, with no atom moved, in a hybrid based on PBE whose share of exact exchange changes smoothly with the distance between electrons, from one value to another, and is half-way at 1.3 Å. That distance, set by a range parameter of 0.2 per bohr, is held fixed. Quantum ESPRESSO and Wannier90 tuned the share, and our DFT code gave the bands.", "The share at short range was tuned on a Wannier function of the topmost isolated valence bands (3 per formula unit), the one whose mean level was highest in a first trial. Its centre is at Te, and its spread is 5.85 Å².", "None of the solids behind this hybrid's stated error has an element beyond Ba, so its error here may be larger."], "caution": "Some of these results are doubtful; see the notes after them.", "values": {"band_gap_by_the_optimally_tuned_hybrid_in_eV": null, "excess_of_the_least_direct_gap_over_the_band_gap_by_the_optimally_tuned_hybrid_in_eV": null, "tuned_share_of_exact_exchange_at_short_range_in_%": 22.8, "spread_of_the_Wannier_function_that_it's_tuned_on_in_Å²": 5.85}, "structure": {"cell": {"a": 6.492}, "sites": [["Pb", "4a", 0, 0, 0], ["Te", "4b", 0.5, 0.5, 0.5]], "relaxed_in": "r²SCAN+rVV10", "starting_structure": "a measured one from the Crystallography Open Database"}, "notes_on_the_results": {"notes": ["At long range the share is 4.3%, the inverse of the electronic permittivity, which by perturbation theory in r²SCAN is 23.5.", "In exact theory, taking an electron out of the highest filled level costs just that level's depth. A solid's bands are too spread out to show whether a hybrid obeys this, so it is asked of the function. In a cell of 26 atoms, with 0.09 eV added for the hole's periodic images, taking the electron out cost 0.01 eV more than the depth at a share of 22%, and 0.04 eV less than the depth at a share of 26%. A straight line through those gives the tuned share, 22.8%. An error of a tenth in the images' term would move that by 0.8 points.", "Band gap in the tuned hybrid, without spin–orbit coupling: 1.06 eV, direct, at L.", "The gap with the coupling isn't given. The coupling leaves r²SCAN with a gap of only 0.10 eV, so this calculation can't rule out that it inverts the bands, which this hybrid would misjudge."]}, "run_times": {"this_calculation": ["Our DFT code, r²SCAN DFPT permittivity and Born charges with their ground state (2 atoms, 7×7×7 k-mesh, 12×12×12 non-uniform k-mesh for the field's response in a reduced basis): 47 s on 4 vCPUs (Intel Xeon).", "pydefect, image-charge correction: 1 s on 4 vCPUs (AMD EPYC).", "Our DFT code, PBE-based global hybrid single point with band energies (2 atoms, 6×6×6 k-mesh, bands at 1 k-point): 7 s on 16 vCPUs (Intel Xeon).", "Our DFT code, range-separated hybrid single point (2 atoms, 6×6×6 k-mesh): 13 s on 16 vCPUs (Intel Xeon).", "Our DFT code, r²SCAN+SOC single point with band energies (2 atoms, 5×5×5 k-mesh, with a search for the band edges over many further k-points): 11 s on 4 vCPUs (Intel Xeon)."]}}